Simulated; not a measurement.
{"formula": "ZrTa4Nb5", "space_group": "P4/mmm", "property": "surface energy and work function", "of": {"face": "(0 0 1)", "terminations": ["Zr, with Nb at 1.88 Å beneath it as cut", "Nb, with Ta at 1.58 Å beneath it as cut"]}, "method": {"name": "r²SCAN on a slab", "program": "dft", "known_error": "In our r²SCAN tests, work functions were 0.2 eV too low on average and up to 0.7 (37 faces of 16 crystals), and five elements' mean surface energies within 21% of measurement; compounds' are untested."}, "notes": ["The surface stress is rough: in our test on one face of a metal, it went from 0.8 to 1.9 N/m with the mesh and the thickness.", "The cut breaks 36.4 Zr–Nb (3.00 Å) and 9.1 Zr–Ta (3.46 Å) bonds per nm², for the two new faces together.", "The slab's two sides differ, so its energy and stress are their means, and any pair of numbers is in the order of the terminations.", "The slab is bare and stoichiometric. A learned potential (PET-OMat) chose its cut and starting positions, from which r²SCAN relaxed it, with its middle held. A reconstruction may have been missed, and no other thickness was tried.", "The values leave out spin–orbit coupling."], "structure": {"cell": {"a": 3.315, "c": 16.828}, "sites": [["Zr", "1a", 0, 0, 0], ["Ta", "2g", 0, 0, 0.2056], ["Ta", "2g", 0, 0, 0.4028], ["Nb", "1d", 0.5, 0.5, 0.5], ["Nb", "2h", 0.5, 0.5, 0.1117], ["Nb", "2h", 0.5, 0.5, 0.3037]], "relaxed_in": "r²SCAN", "starting_structure": "a calculated one from the Alexandria database", "slab": {"atoms": 10, "thickness_A": 16.8, "surface_cell": {"a": 3.32, "b": 3.32, "gamma": 90.0}}}, "values": {"mean_surface_energy_J_per_m2": 1.72, "work_function_eV": [3.35, 3.59], "mean_tensile_surface_stress_averaged_over_directions_N_per_m": 1.9, "outer_atoms_move_out_from_slab_middle_A": [{"Zr": -0.14}, {"Nb": -0.1}]}, "ground_state": {"method": "r²SCAN", "program": "dft", "energy_above_hull_meV_per_atom": 40, "magnetic_order": "none"}, "run_times": {"this_property": ["The learned potential PET-OMat, first guess at the structure, which DFT may not use (10 atoms): 7 s on 4 vCPUs (AMD EPYC).", "The learned potential PET-OMat, screening and relaxations of candidate slabs, 3 runs (at most 112 atoms): from 30 s (1 face) to 2.7 min (15 faces) on 16 vCPUs, summing to 3.8 min.", "r²SCAN relaxation in a fixed cell, 3 runs (cell with vacuum): from 12 s (10 atoms, 121 k-points, 4 steps) to 3.2 min (40 atoms, 33 k-points, 5 steps) on 16 vCPUs (Intel Xeon), summing to 5.2 min.", "r²SCAN single point (10 atoms, 289 k-points, cell with vacuum): 29 s on 4 vCPUs (Intel Xeon).", "r²SCAN single point, 5 runs: from 12 s (10 atoms, 1,156 k-points) to 2.2 min (40 atoms, 68 k-points, cell with vacuum) on 16 vCPUs (Intel Xeon), summing to 5.9 min.", "Together these used 4.0 vCPU-hours.", "These runs were for 3 cuts of its faces together."]}}